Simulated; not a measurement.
{"material": "amorphous Zr₅₄Hf₃₈Ba₈ oxynitride with 25% N", "nominal_atomic_percent": {"Ba": 2.96, "Hf": 14.04, "N": 15.76, "O": 47.29, "Zr": 19.95}, "how_its_cells_were_made": "The learned potential PET-MAD-S 1.6 cooled 6 melts of about 101 atoms (starting temperature 4300 to 4500 K) at 94 to 290 K/ps, with its pressure corrected to DFT's, to 45% of their starting temperature, and then to 300 K in a few ps. VASP, in r²SCAN+rVV10 without spin, then relaxed each glass's atoms and volume at 0 K. Springs kept the hot anions from pairing. So fast a quench leaves more disorder than a real glass has, and the composition may really crystallise or unmix.", "cell": "Number 1 of 6. One cell's values scatter about the glass's.", "atoms_in_the_cell": {"Ba": 3, "Hf": 14, "N": 16, "O": 47, "Zr": 20}, "structure": {"method": "A learned potential's quench, last relaxed in r²SCAN+rVV10 by our DFT code.", "cubic_cell_side_angstrom": 11.092, "positions_angstrom": {"Ba": [[0.49, 6.1, 11.06], [1.66, 5.92, 7.31], [3.97, 7.79, 5.41]], "Hf": [[3.76, 7.56, 0.9], [6.08, 6.91, 2.8], [1.47, 10.12, 0.87], [5.34, 6.18, 9.68], [10.16, 10.24, 9.77], [3.39, 4.66, 1.88], [7.93, 1.33, 4.76], [7.36, 8.19, 11.01], [6.18, 3.98, 3.61], [9.21, 6.45, 2.77], [11.06, 8.61, 4.3], [5.38, 4.11, 7.31], [8.12, 4.06, 10.98], [9.03, 5.85, 8.42]], "N": [[9.15, 7.8, 4.44], [0.59, 10.02, 2.81], [9.02, 1.86, 6.59], [4.67, 5.34, 3.29], [10.28, 4.89, 3.79], [6.14, 2.13, 4.62], [3.09, 10.29, 4.99], [6.43, 7.85, 4.6], [7.19, 10.69, 5.65], [8.8, 10.39, 7.97], [0.76, 9.01, 10.35], [1.32, 4.1, 2.01], [3.38, 9.43, 0.29], [9.2, 5.11, 6.51], [9.29, 3.84, 9.3], [7.51, 5.5, 3.5]], "O": [[9.63, 10.53, 4.45], [4.89, 6.06, 7.77], [9.51, 10.61, 0.75], [2.42, 6.52, 1.89], [3.7, 2.77, 1.42], [5.7, 1.13, 1.06], [4.6, 8.39, 2.51], [5.52, 10.53, 3.54], [4.19, 4.95, 0.09], [3.08, 2.06, 4.27], [3.52, 1.13, 6.82], [7.96, 0.3, 2.78], [6.63, 9.9, 0.69], [2.86, 0.35, 1.86], [8.98, 2.34, 1.18], [5.97, 2.1, 7.66], [7.8, 7.38, 7.38], [6.51, 3.82, 1.42], [9.46, 5.02, 1.15], [11.08, 7.2, 2.56], [10.79, 6.44, 8.72], [6.51, 11.01, 9.1], [0.96, 0.97, 5.57], [0.34, 9.51, 6.09], [1.0, 3.28, 10.4], [2.41, 8.5, 7.43], [0.24, 0.27, 8.18], [1.35, 7.2, 4.88], [6.12, 8.18, 9.37], [3.49, 3.89, 6.96], [1.27, 4.29, 5.19], [0.49, 1.66, 2.36], [7.12, 2.26, 10.35], [5.89, 4.23, 9.36], [9.33, 1.09, 9.81], [5.13, 10.09, 7.07], [7.66, 6.01, 10.19], [3.37, 7.02, 9.96], [0.51, 3.14, 7.33], [8.96, 8.63, 10.02], [2.93, 10.67, 8.76], [5.69, 7.0, 0.61], [3.94, 1.86, 9.96], [9.58, 2.32, 3.93], [6.32, 4.79, 5.71], [7.83, 7.75, 1.91], [0.86, 0.63, 10.98]], "Zr": [[2.02, 0.39, 3.8], [2.08, 10.47, 6.82], [1.06, 5.66, 3.58], [10.85, 2.44, 9.09], [5.2, 2.96, 11.06], [5.05, 0.33, 5.3], [6.99, 9.34, 7.76], [7.68, 0.75, 0.62], [7.6, 9.44, 4.08], [10.08, 11.03, 6.54], [2.26, 2.66, 5.98], [4.63, 0.65, 8.53], [1.84, 2.2, 0.82], [2.55, 8.82, 9.42], [7.77, 6.4, 5.52], [7.84, 1.38, 8.36], [10.35, 3.45, 2.34], [10.06, 0.28, 2.56], [4.82, 10.48, 1.66], [10.22, 3.62, 5.7]]}}, "density": {"method": "The volume that VASP's r²SCAN+rVV10 gave after the learned potential's quench.", "known_error": "It was 4% from the measured density (root mean square) in 45 oxide glasses and dense films.", "g_per_cm3": 6.95}, "thermal_conductivity": {"method": "Calculated by the harmonic theory of Allen and Feldman, in r²SCAN+rVV10 without spin, by our plane-wave PAW DFT code. That relaxed the cell's atoms again at its volume, to 0.003 eV/Å, and found its force constants by perturbation theory, at 500 eV and Γ. They were interpolated to 4×4×4 wavevectors, with the long-ranged forces of the Born charges. A mode's diffusivity sums its couplings to the others by the heat flux, and we gave that sum's delta function a Gaussian's standard deviation of 1.1 meV, which is four spacings of the lower half of the modes. The modes have Bose–Einstein statistics, and the structure is frozen at every temperature. Anharmonicity, the long free paths of sound waves, any electrons' heat and a film's interfaces are left out.", "known_error": "It usually reads low, and it failed its check on films. For about 55 bulk oxide glasses at room temperature, it gave a median 0.8 of the measured value, and 0.65 to 1.1 for eight in ten. About a quarter of those were measured as diffusivities, which we multiplied by our own heat capacities. For 19 oxide and nitride films the median was 0.8 too, but that range was 0.5 to 1.6, and it predicted the changes between one laboratory's films no better than assuming none. In–Zn and In–Ga–Zn oxides read 0.45 to 0.75, and no oxide of Hf or Zr could be checked. Other temperatures are nearly unchecked, and the cold values can be much lower still, as Si₃N₄'s was at 100 K.", "at_300_k_w_per_m_k": 0.804, "along_x_y_and_z_at_300_k_w_per_m_k": [0.844, 0.769, 0.798], "by_temperature_w_per_m_k": {"100 K": 0.401, "150 K": 0.553, "200 K": 0.666, "250 K": 0.746, "300 K": 0.804, "400 K": 0.875, "500 K": 0.914, "600 K": 0.937}}, "dielectric_response": {"method": "Perturbation theory in r²SCAN+rVV10 by our DFT code, on a shifted 2×2×2 mesh, with the ions' part from the harmonic modes at Γ. One soft mode can dominate that part in a cell.", "known_error": "These weren't themselves checked against measurements. In 356 oxide cells both constants were a median 2% above those of a method in VASP, whose static constant erred by about 25% against measured oxides. That one was 1.6 to 1.8 times too high for five of nine films with much La or Zr, and only 0.4 to 0.6 of the four highest measured constants, those of Nb₂O₅, SrTa₂O₆, LaLuO₃ and a bismuth borate.", "electronic_dielectric_constant": 5.15, "static_dielectric_constant": 23.1, "mean_born_charges_e": {"Ba": 2.9, "Hf": 4.72, "N": -3.2, "O": -2.61, "Zr": 4.96}}, "notes_on_the_results": {"remarks": ["1 of the 6 melts showed Bragg peaks at first, and ended amorphous only when cooled again, faster."]}, "run_times": ["r²SCAN+rVV10 relaxation, perturbation theory with a field and Allen–Feldman sums in our DFT code (100 atoms): 749 s on 16 vCPUs (AMD EPYC)."]}